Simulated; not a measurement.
{"formula": "NaRaPO4", "space_group": "P3m1", "property": "band gap", "method": {"name": "HSE06, without phonons or spin–orbit coupling, but for the values that name the coupling", "program": "dft"}, "notes": ["The change that spin–orbit coupling makes to the gap is from HSE06 made self-consistent with it.", "The remaining notes are on the crystal's structure and ground state.", "Rough estimates, from structures that learned potentials relaxed, put some other structures of this formula higher, and DFT didn't calculate them.", "Nearly all the compounds of Ra from which the hull is built are copies of like elements' compounds, so a missing competing phase is likelier than usual."], "structure": {"cell": {"a": 5.685, "c": 7.455}, "sites": [["Na", "1a", 0, 0, 0], ["Na", "1b", "1/3", "2/3", 0.2005], ["Ra", "1a", 0, 0, 0.4802], ["Ra", "1c", "2/3", "1/3", 0.8371], ["P", "1b", "1/3", "2/3", 0.71], ["P", "1c", "2/3", "1/3", 0.2674], ["O", "1b", "1/3", "2/3", 0.5048], ["O", "1c", "2/3", "1/3", 0.4729], ["O", "3d", 0.1857, 0.8143, 0.7839], ["O", "3d", 0.8135, 0.1865, 0.1917]], "relaxed_in": "r²SCAN", "starting_structure": "a guess, made by putting other elements into another crystal's structure, with its cell estimated from like compounds, by learned potentials and a fit to DFT's volumes"}, "values": {"band_gap_eV": 6.1, "gap_type": "direct", "valence_top_at": "Γ", "conduction_bottom_at": "Γ", "least_direct_gap_eV": 6.1, "band_gap_with_spin_orbit_eV": 6.1, "least_direct_gap_with_spin_orbit_eV": 6.1}, "ground_state": {"method": "r²SCAN", "program": "dft", "energy_above_hull_meV_per_atom": 1, "band_gap_eV": 5.13, "band_gap_with_spin_orbit_eV": 5.14, "magnetic_order": "none"}, "notes_on_the_results": {"on_the_method": {"known_error": "In our tests on 19 crystals other than halides to which it gave over 6 eV, HSE06 missed the measured gap, mostly an edge of absorption, by 0.65 eV on average, and was usually too narrow."}}, "run_times": {"this_property": ["HSE06 single point with band energies (14 atoms, 36 k-points, bands at 3 k-points): 18 s on 16 vCPUs (AMD EPYC).", "HSE06 single point (14 atoms, 18 k-points): 11 s on 16 vCPUs (Intel Xeon).", "HSE06+SOC single point (14 atoms, 18 k-points): 98 s on 32 vCPUs (Intel Xeon).", "Together these used 60 vCPU-minutes."]}}